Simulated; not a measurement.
{"formula": "RbNaRu2O8", "space_group": "P2/c", "property": "band gap", "method": {"name": "HSE06, without phonons or spin–orbit coupling", "program": "dft", "known_error": "In our one test on a magnet of a 4d or 5d metal HSE06's gap was about 2 eV wider than the measured one, and in 44 magnetic insulators of 3d metals it missed by 0.7 eV on average."}, "notes": ["Whether the gap is direct is judged in the zone of the magnetic cell, which is twice as large as the crystal's primitive cell and folds its bands.", "An atomic sphere holds only a third to three quarters of a 4d or 5d ion's spin.", "The remaining notes are on the crystal's structure and ground state.", "r²SCAN can choose the wrong magnetic order, or give one to a crystal that really has none."], "caution": "Some of these results are doubtful; see the notes after them.", "structure": {"cell": {"a": 7.194, "b": 5.806, "c": 10.332, "beta": 113.3}, "sites": [["Rb", "2e", 0, 0.227, 0.25], ["Na", "2f", 0.5, 0.7552, 0.25], ["Ru", "4g", 0.3202, 0.2679, 0.0296], ["O", "4g", 0.2311, 0.4984, 0.0929], ["O", "4g", 0.2318, 0.2351, 0.8498], ["O", "4g", 0.2563, 0.0218, 0.0972], ["O", "4g", 0.4197, 0.2924, 0.4052]], "relaxed_in": "r²SCAN", "starting_structure": "a calculated one from the Alexandria database"}, "values": {"band_gap_eV": 1.52, "gap_type": "direct", "least_direct_gap_eV": 1.52, "sizes_of_the_largest_moments_within_atomic_spheres_μB": {"Ru": 0.38, "O": 0.12}}, "ground_state": {"method": "r²SCAN", "program": "dft", "energy_above_hull_meV_per_atom": 33, "band_gap_eV": 0.13, "magnetic_order": "antiferromagnetic"}, "notes_on_the_results": {"notes": ["HSE06 can hold up moments and open a false gap in a compound of a 4d or 5d metal that is really a metal, as many ruthenates and molybdates are.", "The remaining notes are on the crystal's structure and ground state.", "The crystal's relaxation began in space group C2/m with 12 atoms in the primitive cell, and didn't keep that symmetry.", "Against the structure on which the magnetic orders were first compared, the lowest one's relaxation strains the crystal by up to 4.2% and shifts atoms by up to 0.34 Å.", "The ground state leaves out spin–orbit coupling, which is strong on Ru, and can change or remove the moments, and with them the order and any gap."]}, "run_times": {"this_property": ["HSE06 single point with band energies, 2 runs (48 atoms, 12 k-points, spin-polarised): 3.4 min (bands at 8 k-points) and 3.7 min (bands at 7 k-points) on 32 vCPUs (Intel Xeon)."]}}